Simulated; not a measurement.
{"formula": "AmPO4", "space_group": "P2_1/c", "property": "orbital make-up of the electronic states", "method": {"name": "r²SCAN, with Löwdin's projections of the states", "program": "our DFT code", "known_error": "In our tests on 61 crystals, our DFT code and VASP agreed within 0.05 eV on a centre and 1 point on a share nine times in ten, but another choice of orbitals often changes a share by 10 to 60% of itself, and typically moves a centre by 0.1 eV, or by 0.3 for an early metal's d and 0.7 for a metal's p."}, "notes": ["Our DFT code projects the states on free atoms' orbitals, made orthogonal by Löwdin's method, and our own script averages over energy, so counts and shares are approximate.", "A shell's centre is the mean energy of the middle 80% of its filled states, over all its element's atoms, and its marks are the means around their 10% and 90% points. Its count includes its share of the bonds, so a formally empty shell has one too.", "What a shell has below the lowest energy that is counted, as in the 2s bands of N, O and F, is left out, so its count can be short.", "Energies are from the valence-band top, and states are counted down to −12 eV. A shell may have gaps between its marks, so its centre is a mean and needn't be a level. Weight in a distant band can pull a mark far out, and the centre too.", "In reality the 5f states of Am are much changed by spin–orbit coupling and by correlation, which are left out, so their figures are only a rough guide.", "The shares of the highest filled and the lowest empty state are means over any states that are degenerate with them. Those within 0.3 eV can differ, since a flatter band nearby can outweigh that state.", "The rest of the states lies in shells that aren't named, such as most elements' outer s, or in no orbital, as between the atoms. Most metals' empty p shells aren't projected on, so their neighbours' counts and shares take in part of that weight.", "The d shell of Am is wide enough to take in part of the neighbours' states, so its weight in the filled states can be too high.", "The remaining notes are on the crystal's structure and ground state.", "Nearly all the compounds of Am from which the hull is built are copies of like elements' compounds, so a missing competing phase is likelier than usual.", "A partly filled 5f shell has several states in r²SCAN, and a calculation can end in one that is up to 0.1 eV per atom above the lowest, with another gap and another ranking of the magnetic orders. In our tests against measurement, r²SCAN bound trivalent americium too weakly, by about 0.8 eV for each Am atom, and tetravalent by 0.4. So it can make americium divalent where it really isn't.", "The ground state's moments on americium are the spins alone, without the orbital moments that spin–orbit coupling brings. In trivalent americium, the usual kind, the orbital moment cancels the spin, so americium may really have no moment.", "r²SCAN puts the filled 5f levels of americium too high and the empty ones too low, so the real gap may be much wider than r²SCAN's, as it was by 1.5 to 2 eV in our tests of three dioxides.", "With spin–orbit coupling a gap in r²SCAN is usually too narrow, so it needn't be nearer the real one than the gap without.", "r²SCAN can choose the wrong magnetic order, or give one to a crystal that really has none."], "caution": "The crystal's structure or ground state is in some doubt; see the notes after the results.", "values": {"filled_shells": {"Am 6d": {"electrons_per_atom": 1.1, "centre_eV": -5.2, "lower_mark_eV": -7.9, "upper_mark_eV": -2.8}, "Am 5f": {"electrons_per_atom": 6.2, "centre_eV": -0.63, "lower_mark_eV": -2.1, "upper_mark_eV": -0.1}, "P 3p": {"electrons_per_atom": 1.0, "centre_eV": -6.78, "lower_mark_eV": -7.4, "upper_mark_eV": -5.1}, "O 2p": {"electrons_per_atom": 4.9, "centre_eV": -4.43, "lower_mark_eV": -7.5, "upper_mark_eV": -2.4}}, "shares_within_0.3_eV_of_the_valence_band_top_percent": {"Am 5f": 90, "O 2p": 7, "Am 6d": 1, "the rest": 1}, "shares_within_0.3_eV_of_the_conduction_band_bottom_percent": {"Am 5f": 91, "O 2p": 7, "Am 6d": 1, "the rest": 2}, "shares_of_the_highest_filled_state_percent": {"Am 5f": 85, "O 2p": 13, "Am 6d": 1, "the rest": 2}, "shares_of_the_lowest_empty_state_percent": {"Am 5f": 94, "O 2p": 3, "the rest": 2}, "other_spins_edge_below_the_valence_band_top_eV": 1.89, "other_spins_edge_above_the_conduction_band_bottom_eV": 2.59, "top_and_bottom_have_opposite_spins": false}, "structure": {"cell": {"a": 6.418, "b": 6.992, "c": 8.148, "beta": 126.73}, "sites": [["Am", "4e", 0.1814, 0.1616, 0.2775], ["P", "4e", 0.3109, 0.6644, 0.197], ["O", "4e", 0.1204, 0.6643, 0.6177], ["O", "4e", 0.1937, 0.5088, 0.2525], ["O", "4e", 0.3362, 0.6053, 0.0277], ["O", "4e", 0.409, 0.2158, 0.1231]], "relaxed_in": "r²SCAN", "starting_structure": "a guess, made by putting other elements into another crystal's structure, with its cell estimated from like compounds, by learned potentials and a fit to DFT's volumes"}, "ground_state": {"method": "r²SCAN", "program": "our DFT code", "energy_above_hull_meV_per_atom": 0, "magnetic_order": "ferromagnetic", "kind_of_order_is_decided_in_this_method": false}, "notes_on_the_results": {"notes": ["The remaining notes are on the crystal's structure and ground state.", "The magnetic order is undecided, since the lowest states are too close to rank with confidence."]}, "run_times": {"this_property": ["Our DFT code, r²SCAN single point with density of states (24 atoms, 5×5×5 k-mesh, 648-point k-mesh for the density of states, spin-polarised): 1.9 min on 16 vCPUs (AMD EPYC)."]}}